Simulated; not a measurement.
{"formula": "CsCrP2Se2S5", "space_group": "C2", "property": "effective masses", "method": {"name": "r²SCAN+rVV10 without spin–orbit coupling or phonons, as the bare bands' conductivity masses, averaged over each edge's carriers at 300 K", "program": "The DFT code and BoltzTraP2 26.3.1"}, "notes": ["A carrier's mass is the harmonic mean over directions.", "The distance to the next band is the least at one k-point, among the states within 0.1 eV of the edge.", "The moments are held in their order, which a real crystal may have lost at 300 K. Another order, even of nearly the same energy, can halve or double a heavy mass.", "Values are capped at 50 mₑ. A heavier mass is only rough, and the interpolation's noise can make it far too light.", "The remaining notes are on the crystal's structure and ground state.", "Without a U, the gap in r²SCAN+rVV10 of a compound with moments on an open d shell can be several times too narrow.", "r²SCAN+rVV10 can choose the wrong magnetic order, or give one to a crystal that really has none."], "caution": "Some of these results are doubtful; see the notes after them.", "values": {"electron_mass_mₑ": 4.8, "electron_masses_by_direction_mₑ": {"along b": 1.8, "at 5° from [101]": 20, "at 20° from [10−1]": "over 50"}, "electron_density_of_states_mass_mₑ": 8.2, "effective_density_of_conduction_states_at_300_K_per_cm3": 5.9e+20, "distance_to_the_next_conduction_band_of_its_spin_eV": 0.02, "hole_mass_mₑ": 6.5, "hole_masses_by_direction_mₑ": {"at 4° from the normal to the bc plane": 4.3, "at 4° from c": 5.5, "along b": 21}, "hole_density_of_states_mass_mₑ": 5.6, "effective_density_of_valence_states_at_300_K_per_cm3": 3.4e+20, "distance_to_the_next_valence_band_of_its_spin_eV": 0.04}, "structure": {"cell": {"a": 8.721, "b": 9.643, "c": 6.766, "beta": 99.13}, "sites": [["Cs", "2a", 0, 0, 0], ["Cr", "2b", 0, 0.5603, 0.5], ["P", "4c", 0.1986, 0.2155, 0.5751], ["Se", "4c", 0.1858, 0.7387, 0.6861], ["S", "2b", 0, 0.0833, 0.5], ["S", "4c", 0.1418, 0.3863, 0.7194], ["S", "4c", 0.1567, 0.5914, 0.2385]], "relaxed_in": "r²SCAN+rVV10", "starting_structure": "a calculated one from the Open Quantum Materials Database"}, "ground_state": {"method": "r²SCAN+rVV10", "program": "dft", "energy_above_hull_meV_per_atom": 0, "magnetic_order": "antiferromagnetic"}, "notes_on_the_results": {"notes": ["Electrons: 1.78 mₑ along b, 20.5 at 5° from [101] and 52 at 20° from [10−1], with a harmonic mean of 4.76. Their density-of-states mass, with all bands and valleys, is 8.18 mₑ. At the edge's own wavevector, the next band of its spin lies 0.18 eV higher. Among the states within 0.1 eV of the edge, that vertical distance falls to about 0.02 eV.", "The magnetic cell is twice as large as the crystal's primitive cell. That folds the bands, so the next band can be the same one, brought from another wavevector."], "on_the_method": {"known_error": "We have no test on magnets or on bands as narrow as its electrons' and holes', whose masses depend strongly on the functional, and whose real carriers often hop as small polarons."}}, "run_times": {"this_property": ["r²SCAN+rVV10 single point with band energies, 6 runs (22 atoms, 72 k-points, spin-polarised): from 12 s (bands at 1 k-point) to 5.3 min (bands at 320 k-points) on 16 vCPUs, summing to 18 min.", "BoltzTraP2, band interpolation and Boltzmann transport (22 atoms, 18 bands, 472 irreducible k-points): 6 s on 4 vCPUs (Intel Xeon).", "Together these used 4.9 vCPU-hours."]}}